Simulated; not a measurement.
{"formula": "Mg5In12Sn2", "space_group": "C2/m", "property": "relaxed structure and formation energy", "method": {"name": "r²SCAN", "program": "dft", "known_error": "On alloys and other crystals with few anions or none in our tests, it missed measured formation enthalpies by 0.05 eV per atom and volumes by 1.5% on average. Its competing phases and elements may have used any of our builds. Put on one zero, their energies agreed within 0.13 meV per atom in nine of ten, but about one magnetic run in fifty ended in another state."}, "notes": ["A learned potential took the relaxation's first steps, and DFT finished it. No distortion of lower symmetry was looked for, except any that an order of spins or orbitals brings, so the crystal may be unstable against one.", "The hull is built from a list of measured and predicted phases of these elements, in the same method. Most of those were relaxed by a learned potential and then loosely by DFT, which in a few left the potential's cell as it was.", "The states at the Fermi level are averaged over about 0.1 eV.", "A label such as Mg1 counts that element's sites, in the structure's order.", "The formation energy is relative to hcp Mg, tetragonal In and grey Sn.", "Our list of phases has no other structure of this formula, so none was compared.", "r²SCAN puts grey tin, the reference for Sn, about 0.1 eV per atom too far below white tin, the metal (against the real difference in Mehl et al., arXiv:2010.07168). So a metal's formation energy can be about 0.1 eV too high for each Sn atom, as our fit to measured intermetallics also finds, with a wide scatter. That changes its energy above the hull only where elemental Sn is a competing phase."], "structure": {"cell": {"a": 14.254, "b": 9.263, "c": 7.26, "beta": 89.56}, "sites": [["Mg", "2a", 0, 0, 0], ["Mg", "4i", 0.2421, 0, 0.0035], ["Mg", "4i", 0.3499, 0, 0.5991], ["In", "4i", 0.1475, 0, 0.3924], ["In", "4i", 0.4453, 0, 0.2119], ["In", "8j", 0.1035, 0.2646, 0.0969], ["In", "8j", 0.1992, 0.2375, 0.7009], ["Sn", "4h", 0, 0.2403, 0.5]], "relaxed_in": "r²SCAN", "before_relaxation": {"source": "a calculated one from the Alexandria database", "space_group": "C2/m", "cell": {"a": 14.307, "b": 9.591, "c": 7.182, "beta": 90.3}, "sites": [["Mg", "2a", 0, 0, 0], ["Mg", "4i", 0.2433, 0, 0.003], ["Mg", "4i", 0.3492, 0, 0.5976], ["In", "4i", 0.1465, 0, 0.3861], ["In", "4i", 0.4467, 0, 0.2115], ["In", "8j", 0.1039, 0.2636, 0.0978], ["In", "8j", 0.1984, 0.2351, 0.7], ["Sn", "4h", 0, 0.236, 0.5]]}}, "values": {"formation_energy_eV_per_atom": -0.022, "energy_above_hull_meV_per_atom": 88, "cohesive_energy_eV_per_atom": 2.33, "band_gap_eV": 0.0, "states_at_fermi_level_per_eV_per_atom": 0.4, "unenhanced_sommerfeld_coefficient_mJ_per_K2_per_mol_of_atoms": 0.95, "density_g_per_cm3": 6.02, "volume_Å3_per_atom": 25.23, "magnetic_order": "none", "formation_energy_with_spin_orbit_eV_per_atom": -0.023, "band_gap_with_spin_orbit_eV": 0.0, "states_at_fermi_level_with_spin_orbit_per_eV_per_atom": 0.4, "dimensions_of_bonding": 3, "is_polar": false, "nearest_neighbours_Å": {"Mg–In": 2.95, "In–Sn": 3.16}, "neighbours": {"Mg1": "6 In (4 at 2.95 and 2 at 3.55 Å) and 2 Mg at 3.45 Å", "Mg2": "10 In at 3.12 to 3.35 Å and 2 Mg at 3.30 and 3.45 Å [distorted cuboctahedron]", "Mg3": "9 In at 3.11 to 3.34 Å, 2 Sn at 3.30 Å and 1 Mg at 3.30 Å [cuboctahedron]", "In1": "3 Mg (1 at 3.12, 1 at 3.26 and 1 at 3.55 Å), 2 Sn at 3.16 Å and 6 In (2 at 3.23, 2 at 3.32 and 2 at 3.33 Å)", "In2": "3 Mg (1 at 3.11, 1 at 3.24 and 1 at 3.28 Å), 7 In at 3.21 to 3.44 Å and 2 Sn at 3.29 Å [cuboctahedron]", "In3": "4 Mg (1 at 2.95, 2 at 3.18 and 1 at 3.22 Å), 6 In at 3.18 to 3.32 Å and 1 Sn at 3.28 Å", "In4": "4 Mg at 3.16 to 3.35 Å, 6 In at 3.18 to 3.33 Å and 1 Sn at 3.20 Å", "Sn": "8 In at 3.16 to 3.29 Å and 2 Mg at 3.30 Å"}, "lowest_mixture_of_other_formulas": [{"formula": "In", "space_group": "Cmce", "share_of_atoms": 0.5, "formation_energy_eV_per_atom": -0.019, "lies_below_the_elements_reference": true, "structure_is_by_analogy": true}, {"formula": "Mg2Sn", "space_group": "Fm-3m", "share_of_atoms": 0.316, "formation_energy_eV_per_atom": -0.26, "structure_is_from": "the Materials Project"}, {"formula": "Mg2In5", "space_group": "P4/mbm", "share_of_atoms": 0.184, "formation_energy_eV_per_atom": -0.096, "structure_is_by_analogy": true}], "energy_above_that_mixture_meV_per_atom": 88}, "notes_on_the_results": {"notes": ["The values with spin–orbit coupling rest on a further run, with no atom moved. All the others leave it out. The coupling's change in the states at the Fermi level is only rough, above all near a band's edge, since its tetrahedra aren't corrected for the bands' curvature.", "No moments survive from a start with parallel spins."]}, "run_times": {"relaxation_and_ground_state": ["The learned potential PET-MAD, first guess at the structure, which DFT may not use (19 atoms): 13 s on 4 vCPUs (AMD EPYC).", "r²SCAN single point (19 atoms, 24 k-points, spin-polarised): 57 s on 4 vCPUs (Intel Xeon).", "r²SCAN single point, 3 runs (19 atoms): from 10 s (192 k-points) to 23 s (72 k-points, spin-polarised, light settings) on 16 vCPUs, summing to 45 s.", "r²SCAN relaxation, 2 runs (19 atoms): 17 s (192 k-points, 4 steps) and 26 s (90 k-points, 5 steps) on 16 vCPUs.", "r²SCAN single point with band energies (19 atoms, 90 k-points, bands at 117 k-points): 15 s on 16 vCPUs (AMD EPYC).", "r²SCAN single point with density of states (19 atoms, 50 k-points, 400-point k-mesh for the density of states): 35 s on 16 vCPUs (Intel Xeon).", "r²SCAN+SOC single point with density of states (19 atoms, 50 k-points, 400-point k-mesh for the density of states): 2.0 min on 16 vCPUs (Intel Xeon).", "Together these used 74 vCPU-minutes."]}}